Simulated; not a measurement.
{"formula": "Pu2O2(CN2)", "space_group": "P-3m1", "property": "band gap", "method": {"name": "HSE06, without phonons or spin–orbit coupling", "program": "dft", "known_error": "We have no test on such magnets, and in our tests on four magnetic dioxides of actinides HSE06 missed the measured gap by 0.3 eV on average."}, "notes": ["Spin–orbit coupling, which is left out, splits a partly filled f shell, and may change this gap markedly.", "The remaining notes are on the crystal's structure and ground state.", "A partly filled 5f shell has several states in r²SCAN, and a calculation can end in one that is up to 0.1 eV per atom above the lowest, with another gap and another ranking of the magnetic orders.", "r²SCAN puts the filled 5f levels of plutonium too high and the empty ones too low, so the real gap may be much wider than r²SCAN's.", "r²SCAN can choose the wrong magnetic order, or give one to a crystal that really has none."], "caution": "The crystal's structure or ground state is in some doubt; see the notes after the results.", "structure": {"cell": {"a": 3.874, "c": 8.257}, "sites": [["Pu", "2d", "1/3", "2/3", 0.3173], ["C", "1a", 0, 0, 0], ["O", "2d", "1/3", "2/3", 0.602], ["N", "2c", 0, 0, 0.1486]], "relaxed_in": "r²SCAN", "starting_structure": "a calculated one, made by putting other elements into a structure from the Materials Project or the Crystallography Open Database and relaxing it with the learned potential PET-OMat"}, "values": {"band_gap_eV": 2.94, "gap_type": "indirect", "valence_top_at": "A", "conduction_bottom_at": "Γ", "least_direct_gap_eV": 2.97, "least_direct_gap_at": "Γ", "band_gap_with_spin_orbit_eV": null}, "ground_state": {"method": "r²SCAN", "program": "dft", "energy_above_hull_meV_per_atom": 0, "band_gap_eV": 0.67, "band_gap_with_spin_orbit_eV": 0.49, "magnetic_order": "antiferromagnetic"}, "notes_on_the_results": {"notes": ["HSE06 with spin–orbit coupling isn't set up here for magnets. The change that the coupling makes in r²SCAN would leave a gap of 2.76 eV, but what it does to this partly filled shell there needn't hold in HSE06.", "The remaining notes are on the crystal's structure and ground state.", "The ground state's moments on plutonium are the spins alone, without the orbital moments that spin–orbit coupling brings. The real moments on plutonium, and their order, may be quite different, or they may vanish.", "A distortion to a lower symmetry strains the crystal by up to 1.1% and shifts atoms by up to 0.06 Å, which is averaged out in the structure that is given."]}, "run_times": {"this_property": ["HSE06 single point with band energies, 2 runs (7 atoms, 81 k-points, bands at 7 k-points, spin-polarised): 2.0 to 2.9 min each on 16 vCPUs (AMD EPYC).", "PBEsol+U single point, 2 runs (7 atoms, 30 k-points, spin-polarised): 19 to 29 s each on 4 vCPUs (Intel Xeon).", "PBEsol+U search for the lowest filling of the orbitals (7 atoms, 30 k-points, spin-polarised, light settings): 52 s on 4 vCPUs (Intel Xeon).", "Together these used 85 vCPU-minutes."]}}